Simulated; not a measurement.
{"formula": "MoS2", "space_group": "P6_3/mmc", "property": "point defect", "of": {"defect": "Mn on Mo's site"}, "method": {"name": "HSE06 supercell at one k-point, with the atoms relaxed from where r²SCAN+rVV10 left them after a search in PBEsol, and corrected for its size, with r²SCAN+rVV10's changes of energy in a larger supercell of 114 atoms", "program": "VASP 6.6.1, with our DFT code for the band gap and the permittivities, and pydefect 0.10.1 for the correction", "known_error": "Twelve levels of V to Ni in five semiconductors, none an oxide or halide, lay 0.2 eV too near the valence band on average and up to 0.75; those tests had no larger supercell and no relaxation in the hybrid. This method failed a later check on 3d metals on a host atom's site, though it would have passed without the cases in Ge. It missed 10 of 29 measured levels, and we allowed at most a fifth. With each missed one put at a band edge, it was off by 22% of the gap on average, and a guess of mid-gap by 22%. That leaves out 16 more, which it hadn't settled or hadn't been run for. Of the 14 in hosts other than Ge it missed 1, and was off by 9%, against that guess's 22%."}, "notes": ["Charges from +3 to −3 were calculated, in a supercell of 54 atoms whose images lie 9.5 Å apart. There, at one mean-value k-point, away from Γ, VASP relaxed 39 defect structures with PBEsol, and then, with r²SCAN+rVV10, the best at each charge that the defect held. A relaxation stops, often at its first step in the second functional, once it is predicted to gain under 4 meV more in the first or 8 meV in the second, and that gain is counted. One that runs out of steps may have up to 50 meV left. The size correction (after Kumagai and Oba) uses a static permittivity of 5.8 to 14.8 by axis.", "Only the nearest neighbours are listed, so longer bonds may be left out."], "caution": "Some of these results are doubtful; see the notes after them.", "values": {"host_band_gap_eV": 1.45, "stable_charges": null, "transition_levels": [{"charges": "0/-1", "above_valence_band_eV": null, "below_conduction_band_eV": null}, {"charges": "-1/-2", "above_valence_band_eV": null, "below_conduction_band_eV": null}]}, "structure": {"cell": {"a": 3.173, "c": 12.435}, "sites": [["Mo", "2c", "1/3", "2/3", 0.25], ["S", "4f", "1/3", "2/3", 0.6249]], "relaxed_in": "r²SCAN+rVV10", "starting_structure": "a measured one from the Crystallography Open Database"}, "ground_state": {"method": "r²SCAN+rVV10", "program": "our DFT code", "energy_above_hull_meV_per_atom": 0, "magnetic_order": "none"}, "notes_on_the_results": {"notes": ["VASP then relaxed the perfect cell and four of the defect's structures in HSE06, on the same lattice but without dispersion forces. The perfect cell's atoms moved by up to 0.02 Å, which gained 0.19 eV, and the defect's structures were given the same moves beforehand. The valence-band top is the perfect cell's highest level, moved by r²SCAN's step from its k-point to the true top. The gap of 1.45 eV is HSE06's by our DFT code on r²SCAN's structure, less the 0.02 eV by which relaxing narrowed it at the cell's k-point.", "With r²SCAN+rVV10, VASP also relaxed the states that are stable or nearly so in a larger supercell, of 114 atoms whose images lie 13.8 Å apart, and corrected them likewise. That changed their energies by 0.00 eV at +1, +0.10 eV at 0, 0.00 eV at −1 and −0.02 eV at −2. HSE06 wasn't run in that cell, and its energies at those charges are given the same changes. A still larger cell might move a level by up to as much again, either way.", "As the Fermi level rises through the gap, the defect's charge seems to go from 0 to −1, then −2. (0/−1) isn't settled, and came out 0.72 eV above the valence-band top and 0.73 eV below the conduction-band bottom. (−1/−2) isn't settled, and came out 1.42 eV above the valence-band top and 0.04 eV below the conduction-band bottom. No positive state was found to be stable in the gap.", "Counting from the valence-band top, the study from r²SCAN+rVV10's energies, in HSE06's gap of 1.47 eV on r²SCAN's structure, has (+1/0) at 0.23 eV; (0/−1) at 0.83 eV; (−1/−2) at 1.40 eV.", "At a charge of 0, with one unpaired electron and 58% of the atoms' spin on one Mn, it has 6 S at 2.31 Å, where Mo had 6 S at 2.39 Å. At a charge of −1, with two unpaired electrons and 66% of the atoms' spin on one Mn, it has 6 S at 2.32 Å, where Mo had 6 S at 2.39 Å. At a charge of −2, with three unpaired electrons and 77% of the atoms' spin on one Mn, it has 6 S at 2.31 Å, where Mo had 6 S at 2.39 Å.", "The defect's own relaxation in HSE06 gained 0.00 eV at +1, 0.04 eV at 0, 0.05 eV at −1 and 0.03 eV at −2.", "The following capture's numbers are only for information, and aren't settled, since its level isn't. At a charge of 0 the defect can capture an electron from the conduction-band bottom, which frees 0.73 eV. The atoms then move, by 1.4 amu^½ Å in mass-weighted distance, and give 0.08 eV to phonons, so the emission peaks at 0.65 eV. By the forces that set off that motion, the phonons' mean energy is 26 meV, and so the Huang–Rhys factor is 3.3. That makes the band 0.11 eV wide at half its height in the cold, and 0.16 eV at 300 K. The two states' parabolas cross 1.2 eV up, which is the classical barrier to capture without light. Any error in HSE06's gap passes into these energies.", "Where Mn has a partly filled d or f shell, its levels are less sure, since its starting structures and spins come from semilocal functionals, and a hybrid too can misplace such a shell. At a charge of 0 the host's own atoms have taken moments in the hybrid, which the runs without spin lack. That can make it far too stable, so these levels and energies can't be trusted. That near the conduction-band bottom, and at so high a charge, (−1/−2) may not lie in the gap at all, given the error of the correction for the cell's size.", "This defect has settled charges or levels only in r²SCAN+rVV10, so no other functional confirms them. The defect wasn't calculated in DD-RSH-CAM.", "Across a series of dopants on Mo's site in this crystal, r²SCAN+rVV10, HSE06 and DD-RSH-CAM agree on the trend of the levels that all three give as values. Among 20 dopants, 224 pairs of those levels have the same charges and lie at least 5% of the gap apart in some functional, and all three put 224 of these pairs in the same order. That leaves out any level that one of them doesn't settle, on which they may agree less. On whether a dopant can turn positive, negative, both or neither anywhere in the gap, they agree for 19 of the 20 whose stable charges all three give.", "The remaining notes are on the crystal's structure and ground state.", "At its size, the gap in r²SCAN+rVV10 is typically 20 to 40% too narrow, by our tests, and can be under half the real one."]}, "run_times": {"this_property": ["Our DFT code, r²SCAN single point, 2 runs (6 atoms): 4 s (98 k-points) and 9 s (432 k-points) on 4 vCPUs (Intel Xeon).", "Our DFT code, r²SCAN single point with band energies, 4 runs (6 atoms): from 7 s (98 k-points, bands at 8 k-points) to 11 s (98 k-points, bands at 79 k-points) on 4 vCPUs (Intel Xeon), summing to 34 s.", "Our DFT code, HSE06 single point with band energies (6 atoms, 243 k-points, bands at 4 k-points): 47 s on 16 vCPUs (Intel Xeon).", "Our DFT code, r²SCAN DFPT Γ-point phonons, permittivity and Born charges with their ground state (6 atoms, 243 k-points, further k-points of its own for the field's response): 12 s on 16 vCPUs (Intel Xeon).", "pydefect, finite-size charge corrections, 48 runs: 2 to 3 s each on 4 vCPUs, summing to 1.8 min.", "Its runs, timed or not, include those on the perfect crystal, and the semilocal search for the defect's structures."]}}